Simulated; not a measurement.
{"formula": "LiAgF4", "space_group": "C2/c", "property": "band gap under pressure", "method": {"name": "r²SCAN, from cells of slightly less and more volume with the shape and atoms relaxed, at 0 K", "program": "dft", "known_error": "In our tests of r²SCAN on nine mostly stiff crystals without moments, the gap's dE/d ln V was on average 1.0 eV from the measured one and its dE/dP 7 meV per GPa, though a soft crystal's error per GPa can be many times that."}, "notes": ["The remaining notes are on the crystal's structure and ground state.", "In our tests on oxides and fluorides of Cu or Ag that is beyond divalent, the gap in r²SCAN was typically 45 to 65% narrower than HSE06's, which may itself be too wide."], "structure": {"cell": {"a": 10.861, "b": 5.887, "c": 4.871, "beta": 112.76}, "sites": [["Li", "4e", 0, 0.1692, 0.25], ["Ag", "4c", 0.25, 0.25, 0], ["F", "8f", 0.1087, 0.1034, 0.6751], ["F", "8f", 0.1304, 0.3655, 0.1731]], "relaxed_in": "r²SCAN", "starting_structure": "a calculated one from the Materials Project"}, "values": {"gap_slope_with_pressure_meV_per_GPa": -48.2, "gap_slope_with_log_volume_eV": 1.86, "least_direct_gap_slope_with_log_volume_eV": 1.58, "hydrostatic_bulk_modulus_GPa": 38.5}, "ground_state": {"method": "r²SCAN", "program": "dft", "energy_above_hull_meV_per_atom": 0, "band_gap_eV": 1.79, "magnetic_order": "none"}, "notes_on_the_results": {"notes": ["With 2% less and more volume (steps of 0.02 in ln V), and the shape and atoms relaxed, the pressure changes by +0.82 and −0.71 GPa, which is a bulk modulus of 38.5 GPa. Each 1% of volume changes a by 0.24%, b by 0.64% and c by 0.18%, and the angles too.", "The r²SCAN gap changes by −38 meV when squeezed and by +36 meV when stretched, so dE/d ln V is 1.86 eV and dE/dP is −48.2 meV per GPa.", "The least direct gap changes by −32 meV when squeezed and by +31 meV when stretched, so its dE/d ln V is 1.58 eV and its dE/dP is −41.0 meV per GPa."]}, "run_times": {"this_property": ["r²SCAN relaxation in a fixed cell, 5 runs (12 atoms, 300 k-points): from 22 s (3 steps) to 88 s (5 steps) on 4 vCPUs, summing to 3.6 min.", "r²SCAN relaxation in a fixed cell, 4 runs (12 atoms, 300 k-points): from 12 s (2 steps) to 20 s (3 steps) on 16 vCPUs (Intel Xeon), summing to 61 s.", "r²SCAN single point with band energies, 3 runs (12 atoms, bands at 76 k-points): from 15 s (72 k-points) to 16 s (60 k-points) on 4 vCPUs (Intel Xeon), summing to 47 s.", "Together these used 34 vCPU-minutes."]}}